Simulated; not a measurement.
{"material": "amorphous Sb₅₉Sn₆Se₃₅", "nominal_atomic_percent": {"Sb": 59.0, "Se": 35.0, "Sn": 6.0}, "how_its_cells_were_made": "A learned potential (a NEP) cooled 6 melts of about 100 atoms (starting temperature 1200 K) at 0.7 to 2.1 K/ps, under 0.3 GPa, and another, PET-MAD, annealed them. VASP, in r²SCAN+rVV10 without spin, then relaxed each glass's atoms and volume at 0 K. The melts were cooled under a load, which was chosen to bring six trial glasses near their measured densities. So fast a quench leaves more disorder than a real glass has, and the composition may really crystallise or unmix.", "cell": "Number 6 of 6. One cell's values scatter about the glass's.", "atoms_in_the_cell": {"Sb": 60, "Se": 36, "Sn": 6}, "structure": {"method": "A learned potential's quench, last relaxed in r²SCAN+rVV10 by our DFT code.", "cubic_cell_side_angstrom": 14.65, "positions_angstrom": {"Sb": [[1.62, 9.74, 12.12], [13.25, 1.15, 1.37], [3.28, 9.87, 8.89], [0.0, 0.25, 11.8], [1.66, 2.62, 11.73], [12.47, 5.42, 2.31], [4.15, 3.68, 4.92], [5.32, 6.24, 11.45], [8.91, 4.8, 8.78], [6.24, 2.93, 2.99], [13.88, 1.36, 8.65], [9.29, 0.64, 1.06], [13.82, 3.63, 10.51], [3.82, 13.08, 13.3], [3.14, 9.15, 3.53], [13.53, 12.68, 6.43], [7.93, 0.64, 9.0], [4.38, 1.04, 1.89], [7.45, 9.92, 7.86], [7.76, 4.73, 11.46], [3.79, 0.9, 7.92], [1.6, 13.71, 8.25], [2.42, 3.17, 9.0], [2.16, 6.39, 14.37], [5.04, 6.92, 2.51], [11.55, 14.3, 7.86], [1.09, 8.92, 7.14], [2.84, 5.03, 2.73], [6.6, 10.39, 14.36], [11.55, 10.62, 5.66], [0.95, 4.67, 6.92], [0.71, 14.41, 14.62], [12.91, 3.52, 7.05], [7.79, 9.1, 5.08], [7.47, 13.12, 5.7], [3.91, 14.04, 4.14], [3.35, 11.02, 1.01], [6.34, 4.96, 0.84], [2.95, 7.22, 5.78], [13.47, 9.27, 11.65], [7.75, 14.12, 11.68], [3.59, 11.96, 6.91], [4.15, 5.56, 8.88], [10.05, 10.36, 12.74], [11.99, 12.99, 10.44], [10.74, 8.19, 1.02], [1.77, 12.77, 2.68], [13.76, 10.87, 9.2], [2.34, 1.43, 5.41], [2.06, 2.3, 0.56], [6.29, 4.07, 7.59], [6.01, 14.18, 0.18], [5.38, 10.59, 4.62], [6.12, 1.62, 12.82], [5.6, 12.21, 11.13], [12.92, 13.74, 3.59], [10.62, 7.17, 3.85], [6.59, 6.48, 4.97], [4.22, 4.48, 13.51], [10.17, 1.88, 4.86]], "Se": [[12.86, 2.34, 4.74], [11.39, 14.26, 14.56], [1.04, 6.4, 4.05], [8.8, 7.6, 8.26], [8.59, 5.32, 3.82], [12.43, 3.0, 12.61], [1.48, 11.05, 4.87], [9.37, 12.22, 7.28], [3.9, 0.63, 11.67], [1.81, 7.11, 11.86], [6.87, 9.97, 11.73], [6.14, 11.93, 2.48], [7.3, 1.03, 5.55], [12.52, 11.07, 13.28], [0.72, 2.28, 2.75], [13.13, 8.56, 4.92], [7.84, 8.62, 1.29], [10.35, 14.06, 3.98], [9.91, 2.32, 9.54], [12.29, 11.49, 2.48], [10.03, 2.75, 2.39], [13.46, 7.59, 1.17], [6.0, 12.78, 7.9], [1.1, 10.09, 14.63], [6.15, 2.39, 9.64], [5.18, 8.35, 7.92], [8.92, 2.39, 13.77], [1.49, 12.93, 10.8], [10.63, 5.62, 0.34], [9.7, 11.82, 10.55], [0.13, 6.67, 8.47], [8.7, 12.0, 14.51], [11.7, 9.59, 8.16], [8.67, 6.9, 12.57], [0.28, 4.61, 14.44], [11.54, 5.99, 10.17]], "Sn": [[10.02, 8.09, 10.62], [10.57, 1.03, 12.07], [12.77, 5.83, 13.04], [8.72, 10.94, 2.54], [14.39, 9.71, 2.84], [12.07, 6.79, 7.61]]}}, "density": {"method": "The volume that VASP's r²SCAN+rVV10 gave after the learned potential's quench.", "known_error": "It was about 4% under the measured density in 32 chalcogenide glasses and films.", "g_per_cm3": 5.74}, "thermal_conductivity": {"method": "Calculated by the harmonic theory of Allen and Feldman, in r²SCAN+rVV10 without spin, by our plane-wave PAW DFT code. That relaxed the cell's atoms again at its volume, to 0.003 eV/Å, and found its force constants by perturbation theory, at 300 eV and Γ. They were interpolated to 4×4×4 wavevectors. The long-ranged forces of the Born charges are left out in this cell, where the filled and empty levels at that k-point, which may be a defect's, lie within 0.5 eV, and the levels there are smeared by 0.05 eV. A mode's diffusivity sums its couplings to the others by the heat flux, and we gave that sum's delta function a Gaussian's standard deviation of 0.3 meV, which is four spacings of the lower half of the modes. The modes have Bose–Einstein statistics, and the structure is frozen at every temperature. Anharmonicity, the long free paths of sound waves, any electrons' heat and a film's interfaces are left out.", "known_error": "It usually reads low, and it failed its check on changes. For about 35 chalcogenide glasses and films at room temperature, it gave a median of about 0.75 of the measured value, and 0.6 to 1.15 for eight in ten. Most bulk selenides read about 0.7, as did Ge₂Sb₂Te₅, the best-measured film, while one laboratory's films and two Te-rich glasses mostly read high. It followed the changes among bulk Ge–Ga–Se glasses, but among like tellurides it did worse than assuming none. Other temperatures are unchecked, and many such glasses soften or crystallise below 600 K.", "at_300_k_w_per_m_k": 0.176, "along_x_y_and_z_at_300_k_w_per_m_k": [0.169, 0.178, 0.182], "by_temperature_w_per_m_k": {"100 K": 0.163, "150 K": 0.171, "200 K": 0.174, "250 K": 0.175, "300 K": 0.176, "400 K": 0.177, "500 K": 0.177, "600 K": 0.177}, "notes_on_the_results": {"cautions": ["It had an imaginary mode of 0.8 cm⁻¹ at Γ, and was pushed along that and relaxed again."]}}, "notes_on_the_results": {"remarks": ["4 of the 6 melts showed Bragg peaks at first, and ended amorphous only when cooled again, faster."]}, "run_times": ["r²SCAN+rVV10 relaxation, perturbation theory and Allen–Feldman sums in our DFT code (102 atoms): 2,641 s on 16 vCPUs (AMD EPYC)."]}